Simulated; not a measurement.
{"what": "The least recoil energy that knocks Cl off a surface, as in sputtering and in the ion step of plasma atomic layer etching", "surface": "bare Cu(111), then modified (added Cl: 6 in the cell, or 9.1 per nm²)", "kick": "It's given to the Cl atom, along the outward normal.", "series": "Other records change the material, its ending, the modifier, its coverage, the kicked atoms or the angle.", "method": "Born–Oppenheimer molecular dynamics in plane-wave PAW DFT, with r²SCAN in VASP, a cutoff of 400 eV and no dipole correction. It has a shifted 2×2 mesh, Gaussian smearing of 0.2 eV, whose free energy it follows, and the PAW files Cl and Cu.", "search": "The kicked atoms are given one common velocity, and the rest start still, at 0 K. Velocity Verlet moves them on VASP's forces, with no thermostat and a time step that keeps each move under about 0.1 Å. As bonds stretch, the electrons are solved again from spin-polarised starts, and a lower state is taken. A trial near the threshold then goes back to about where that state became the lower. The energy that it still gains is added to the outward motion of the kicked atoms and their ligands. A trial ends once the leading atom has turned back, or has come clear, with whatever it carries, by 2.5 Å more than the covalent radii's sum and at least 4 Å, or by 0.8 Å less once it's over the whole slab and pulled by under 0.2 eV/Å. One that does neither in 1.6 ps or 700 steps, or that nears the slab's next image, counts as not leaving. One that is clear counts as leaving if it has energy to spare. That is its kinetic energy along the normal, less the binding that remains and the numerical drift of the total energy, of which a hot molecule, or one with atoms that weren't kicked, is charged only its rise's share. The binding comes from the slab and the fragment calculated apart, each neutral and as it stands. Kicks are tried until one that takes it off and one that doesn't lie within 6%. That assumes that a stronger kick never does less, which can fail where the atom runs into others or can take them with it. Where that seemed likely, a weaker kick was tried too.", "limits": "This is one site and one direction, and counts only the first flight. What leaves is taken to be neutral, and the electrons stay in their lowest state that was found. Their total spin is free to change, which a real flight may be too quick for, and would then cost more. There are no vibrations, which would spread the threshold, and no spin–orbit coupling, which would lower it for a heavy open-shell atom. It isn't the ion energy at which sputtering begins, since an ion passes on only part of its energy, and that has to be turned outwards.", "check_against_measurements": "Three thresholds in r²SCAN were checked against electron-beam damage. A threshold's largest part is the energy to free an atom, which was checked by 24 elements' cohesive energies, without zero-point or spin–orbit terms. In r²SCAN those are a mean of 0.36 eV (6%) off, and the differences between elements 0.51 eV (25%), of which 94% have the right sign. The three thresholds meet the marks that were set beforehand, but those differences miss theirs, of 20%, so a comparison between elemental solids is rough. Its bonds to other elements weren't checked.", "slab": "Cu₆₀Cl₆, over 66 Å². The slab was cut from the bulk crystal, with 5 atomic layers. The lowest 2 are held at the bulk's places. The modified layer is the lowest, in r²SCAN+rVV10 in our DFT code, of those that learned potentials proposed after 12,209 trial structures. A plasma leaves a layer that is less ordered, and often thicker. Its lattice is r²SCAN+rVV10's, from our DFT code. Its free atoms were relaxed in r²SCAN in VASP, to a largest force of 0.03 eV/Å.", "threshold_in_r²SCAN": {"eV": 2.88, "between_eV": [2.864, 3.021], "found": "where the spare energy vanishes, by interpolation", "the_Cl_leaves_just_above_it_as": "Cl", "ratio_to_the_frozen_removal_energy": 1.08}, "the_kicked_atoms": {"about": "In r²SCAN, before the kick. Bonds are judged by distance, up to 1.25 times the covalent radii's sum, but none is counted between a compound's cations, and only one for an H on a non-metal. Bader's charges scatter by about 0.1 e between like atoms.", "kicked_mass_Da": 35.5, "depth_of_the_Cl_under_the_highest_atom_Å": 0.0, "bonds_to_the_rest_Å": {"Cl–Cu": [2.2, 2.44, 2.5]}, "Bader_charges_e": {"the_kicked_Cl": -0.48, "mean_of_the_atoms_that_hold_it": {"Cu": 0.28}}}, "frozen_removal_energy": {"about": "The energy to take the kicked atoms far away with every atom frozen, theirs and the slab's, as single points on the r²SCAN structure. The slab and the free atoms are each neutral, and each the lowest that a few starting spins led to. The other methods start from r²SCAN's electronic states, and only rVV10 has long-range dispersion. Nothing relaxes, so it's more than a desorption energy.", "eV": {"r²SCAN": 2.66, "r²SCAN+rVV10": 2.89, "PBEsol": 2.96, "RPBE": 1.97}, "the_methods": "agree that it costs energy", "spread_eV": 0.99, "spread_%_of_r²SCAN's": 37.4, "moments_in_r²SCAN_μB": {"free Cl": 1, "the slab that is left": 0.0}}, "trials_in_r²SCAN": [{"kick_eV": 2.864, "outcome": "Cl comes clear, but would fall back", "after_fs": 135, "steps_calculated": 37, "highest_rise_Å": 2.79, "binding_that_remains_eV": 0.36, "spare_eV": -0.02, "gained_by_changes_of_spin_state_eV": 0.02, "drift_of_the_total_energy_%_of_the_kick": -4.1}, {"kick_eV": 3.021, "outcome": "Cl leaves", "after_fs": 109, "steps_calculated": 32, "highest_rise_Å": 2.67, "kinetic_energy_along_the_normal_eV": 0.46, "binding_that_remains_eV": 0.38, "spare_eV": 0.15, "gained_by_changes_of_spin_state_eV": 0.02, "drift_of_the_total_energy_%_of_the_kick": -2.4}, {"kick_eV": 4.025, "outcome": "Cl leaves", "after_fs": 81, "steps_calculated": 32, "highest_rise_Å": 2.81, "kinetic_energy_along_the_normal_eV": 1.52, "binding_that_remains_eV": 0.35, "spare_eV": 1.2, "gained_by_changes_of_spin_state_eV": 0.05, "drift_of_the_total_energy_%_of_the_kick": -0.8}], "the_slowest_flight_that_left": {"about": "In r²SCAN, after the kick of 3.021 eV. The rise, the kinetic energy and the pull are along the normal, for the centre of mass of the kicked atoms with any ligands that hung on them, less any that have broken away. Their moment is that within the PAW spheres, which hold only part of it.", "columns": ["fs", "rise_Å", "kinetic_energy_eV", "the_cell's_potential_energy_eV", "pull_back_eV_per_Å", "moment_μB"], "rows": [[14.62, 0.56, 2.32, 0.67, 1.72, 0.0], [28.21, 1.01, 1.61, 1.3, 1.44, 0.0], [48.31, 1.53, 1.01, 1.82, 0.92, 0.0], [73.52, 2.06, 0.65, 2.12, 0.45, 0.36], [100.31, 2.52, 0.49, 2.29, 0.24, 0.45]], "hardest_pull_eV_per_Å": 1.72, "at_a_rise_of_Å": 0.65, "as_Cl_comes_clear": {"angle_from_the_normal_deg": 7, "kinetic_energy_of_its_sideways_motion_eV": 0.01, "kinetic_energy_of_the_slab_eV": 0.18, "largest_move_of_an_atom_of_the_slab_Å": 0.35}}, "least_energy_of_a_particle_that_could_give_the_kick": {"about": "By the kinematics of one elastic head-on collision, from the r²SCAN threshold. They hold only for one direct hit from behind the atom, as by an electron that has crossed a thin foil, and aren't thresholds for a plasma's ions.", "an_ion_eV": {"He": 7.9, "Ne": 3.12, "Ar": 2.89, "Kr": 3.45, "Xe": 4.3}, "an_electron_keV": 44.6}, "tests_of_the_method": {"The frozen removal energy in r²SCAN on a shifted 4×4 mesh": {"eV": 2.69, "difference_eV": 0.03, "difference_%": 1.0}}, "structure": {"about": "In Å, with atoms counted from 0.", "cell": [[8.721, 0.0, 0.0], [-4.36, 7.553, 0.0], [0.0, 0.0, 24.1]], "symbols": ["Cu", "Cu", "Cu", "Cu", "Cu", "Cu", "Cu", "Cu", "Cu", "Cu", "Cu", "Cu", "Cu", "Cu", "Cu", "Cu", "Cu", "Cu", "Cu", "Cu", "Cu", "Cu", "Cu", "Cu", "Cu", "Cu", "Cu", "Cu", "Cu", "Cu", "Cu", "Cu", "Cu", "Cu", "Cu", "Cu", "Cu", "Cu", "Cu", "Cu", "Cu", "Cu", "Cu", "Cu", "Cu", "Cu", "Cu", "Cu", "Cu", "Cu", "Cu", "Cu", "Cu", "Cu", "Cu", "Cu", "Cu", "Cu", "Cu", "Cu", "Cl", "Cl", "Cl", "Cl", "Cl", "Cl"], "positions": [[-1.454, 2.518, 2.0], [-1.454, 5.035, 2.0], [-3.634, 6.294, 2.0], [0.727, 1.259, 2.0], [0.727, 3.776, 2.0], [2.907, 0.0, 2.0], [2.907, 2.518, 2.0], [2.907, 5.035, 2.0], [0.727, 6.294, 2.0], [5.087, 1.259, 2.0], [5.087, 3.776, 2.0], [7.267, 0.0, 2.0], [-0.727, 1.259, 4.056], [-0.727, 3.776, 4.056], [-2.907, 5.035, 4.056], [1.454, 0.0, 4.056], [1.454, 2.518, 4.056], [-0.727, 6.294, 4.056], [3.634, 1.259, 4.056], [3.634, 3.776, 4.056], [1.454, 5.035, 4.056], [5.814, 0.0, 4.056], [5.814, 2.518, 4.056], [3.634, 6.294, 4.056], [-0.003, -0.002, 6.099], [-0.007, 2.528, 6.124], [-2.187, 3.772, 6.123], [-2.182, 6.291, 6.098], [2.178, 1.256, 6.098], [0.004, 5.037, 6.13], [4.372, -0.004, 6.123], [4.362, 2.508, 6.12], [2.172, 3.773, 6.127], [2.18, 6.286, 6.129], [6.541, 1.262, 6.124], [4.35, 5.018, 6.116], [-3.664, 6.246, 8.123], [0.713, 1.259, 8.128], [-1.474, 2.528, 8.227], [-1.458, 5.018, 8.162], [2.915, -0.017, 8.129], [0.705, 3.793, 8.248], [0.751, 6.278, 8.252], [5.11, 1.244, 8.231], [2.897, 2.501, 8.174], [2.867, 4.973, 8.243], [7.255, -0.018, 8.166], [5.055, 3.713, 8.225], [-2.924, 5.05, 10.147], [1.437, -0.031, 10.087], [-0.687, 1.217, 10.16], [-0.728, 3.768, 10.343], [-0.783, 6.283, 10.172], [1.454, 2.45, 10.169], [1.447, 5.026, 10.543], [5.812, -0.016, 10.344], [3.585, 1.193, 10.153], [3.62, 3.758, 10.341], [3.647, 6.294, 10.156], [5.809, 2.501, 10.475], [0.186, 6.474, 12.14], [-5.391, 5.369, 12.133], [7.05, 1.041, 12.117], [3.925, 2.15, 12.106], [-2.276, 4.309, 12.113], [0.805, 3.194, 12.137]], "held_atoms": [0, 1, 2, 3, 4, 5, 6, 7, 8, 9, 10, 11, 12, 13, 14, 15, 16, 17, 18, 19, 20, 21, 22, 23], "kicked_atoms": [60], "direction_of_the_kick": [0, 0, 1], "moves_of_over_0.2_Å_by_the_end_of_the_trial_at_3.021_eV": {"Cu 52": [0.08, -0.01, 0.35], "Cl 60": [-0.16, -0.07, 2.67], "Cl 62": [-0.18, -0.12, -0.01], "Cl 64": [0.13, 0.23, 0.04]}}, "run_times": ["r²SCAN relaxation in VASP (66 atoms): 2,753 s on 32 vCPUs (AMD EPYC).", "single point in VASP (r²SCAN), 7 runs (65 to 66 atoms): 276 to 1,800 s each on 32 vCPUs (AMD EPYC, Intel Xeon).", "single points of a free atom or molecule in VASP, in several spin states (r²SCAN) (1 atoms): 31 s on 16 vCPUs (AMD EPYC).", "a leg of a r²SCAN trajectory in VASP, 9 runs (66 atoms): 2,898 to 6,303 s each on 32 vCPUs (AMD EPYC, Intel Xeon).", "single points in VASP (r²SCAN, r²SCAN+rVV10, PBEsol, RPBE), 2 runs (65 to 66 atoms): 514 to 754 s each on 32 vCPUs (AMD EPYC).", "single points of a free atom or molecule in VASP, in several spin states (r²SCAN, r²SCAN+rVV10, PBEsol, RPBE) (1 atoms): 41 s on 16 vCPUs (AMD EPYC).", "r²SCAN single point in VASP, with Bader's charges by critic2 (66 atoms): 382 s on 32 vCPUs (AMD EPYC)."]}